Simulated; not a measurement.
{"formula": "Mn3Al2Si3O12", "space_group": "Ia-3d", "property": "relaxed structure and ground state", "method": {"name": "vdW-DF2", "program": "VASP 6.6.1", "in_general": "The crystal is relaxed with density functional theory in VASP, a plane-wave PAW code, using vdW-DF2, a nonlocal van der Waals functional, with spin. DFT starts from a learned potential's guess (PET-MAD or PET-OMat) where that lies near the starting structure, and from the starting structure too where the guess goes far. A few collinear magnetic orders are tried wherever a moment survives, and the relaxation keeps the starting symmetry unless such an order lowers it. All this is at 0 K, for perfectly ordered crystals, without zero-point energy, spin–orbit coupling or a Hubbard U. VASP gives the energies, forces and stresses, and our own optimiser moves the atoms and the cell, with the stress corrected for the finite cutoff.", "caveats": ["This functional's exchange is a GGA's, which makes a magnetic insulator's gap far too narrow, or closes it. In our test rev-vdW-DF2 gave NiCl₂ 1.0 eV, where HSE06 gave 4.2."]}, "notes": ["This functional's exchange is a GGA's, which makes a magnetic insulator's gap far too narrow, or closes it. In our test rev-vdW-DF2 gave NiCl₂ 1.0 eV, where HSE06 gave 4.2."], "caution": "Some of these results are doubtful; see the notes after them.", "structure": {"cell": {"a": 11.868}, "sites": [["Mn", "24c", 0.125, 0, 0.25], ["Al", "16a", 0, 0, 0], ["Si", "24d", 0.375, 0, 0.25], ["O", "96h", 0.0348, 0.0457, 0.6525]], "relaxed_in": "vdW-DF2", "starting_structure": "a measured one from the Crystallography Open Database", "before_relaxation": {"space_group": "Ia-3d", "cell": {"a": 11.615}, "sites": [["Mn", "24c", 0.125, 0, 0.25], ["Al", "16a", 0, 0, 0], ["Si", "24d", 0.375, 0, 0.25], ["O", "96h", 0.0348, 0.0479, 0.6523]]}}, "values": {"volume_Å3_per_atom": 10.45, "density_g_per_cm3": 3.93, "formation_energy_eV_per_atom": -2.661, "band_gap_eV": 2.28, "least_direct_gap_eV": 2.3, "magnetic_order": "antiferromagnetic", "net_spin_moment_μB_per_formula_unit": 0.0, "largest_atomic_spin_moment_μB": 4.27}, "measured": ["Measured at 298 K: a = 11.615 Å (Rodehorst et al., American Mineralogist 87, 542, 2002; COD 9002692). The relaxed volume is 6.7% larger. In the measured cell, the relaxed fractional coordinates put every atom within 0.03 Å of its measured place."], "notes_on_the_results": {"notes": ["Relaxed Mn₃Al₂Si₃O₁₂: space group Ia-3d, 80 atoms in the primitive cell, 10.45 Å³ per atom, 3.93 g/cm³", "Neighbours: Mn has 8 O (4 at 2.29 and 4 at 2.48 Å). Al has 6 O at 1.93 Å [AlO₆ octahedron]. Si has 4 O at 1.67 Å [SiO₄ tetrahedron, angles 100 to 114°]. O has 1 Si at 1.67 Å, 1 Al at 1.93 Å (Si–O–Al 134°) and 2 Mn at 2.29 and 2.48 Å. The shortest Mn–Si distance is 2.97 Å, Mn–Al 3.32 Å, Al–Si 3.32 Å, Mn–Mn 3.63 Å and Si–Si 3.63 Å.", "Formation energy: −2.661 eV per atom, from antiferromagnetic γ-Mn (space group I4/mmm, not its usual form), fcc Al (space group Fm-3m), Si (space group Fd-3m) and O₂ molecules.", "Magnetism: antiferromagnetic, with no net moment. Spins are opposed in 2/3 of the Mn–Mn pairs at 3.63 Å. The moments within atomic spheres, whose radii are about 0.4 of each atom's shortest bond and so grow with it, are Mn ±4.27; O ±0.05 and 0.00 μB. A doubled cell would be over our limit of 80 atoms, so spins that are one cell apart were parallel in every start.", "This is the lowest state found from seven collinear starts. On the structure relaxed from parallel spins, rougher runs with fewer k-points give the states these energies in meV per Mn, by the share of Mn–Mn pairs that are opposed: 2/3 at 3.63 Å, 1/3 at 5.55 Å and all at 5.93 Å, −13.1; this order (2/3 at 3.63 Å, 1/3 at 5.55 Å and 2/3 at 5.93 Å), −13.1; half at 3.63 Å, half at 5.55 Å and none at 5.93 Å, −10.9; 2/3 at 3.63 Å, 2/3 at 5.55 Å and none at 5.93 Å, −10.8; parallel, 0. With the full k-points, and relaxed only where that promised a gain, this state lies 13.1 meV per Mn below parallel spins. Relaxing this order promised next to no gain, so its structure is the one to which the parallel start relaxed. The list leaves out further states, from −8.3 up.", "By our own fit to the orders' energies, the Mn–Mn pairs at 3.63 Å favour opposed spins, yet this order has 1/3 of them parallel. So a non-collinear order, which this search leaves out, may be lower.", "Band gap (vdW-DF2): 2.28 eV, indirect, from N to Γ. The least direct gap is 2.30 eV, at H."], "on_the_method": {"caveats": ["By our own fit to the orders' energies, the Mn–Mn pairs at 3.63 Å favour opposed spins, yet this order has 1/3 of them parallel. So a non-collinear order, which this search leaves out, may be lower."]}}, "run_times": {"this_calculation": ["The learned potential PET-OMat, first guess at the structure, which DFT may not use (80 atoms): 19 s on 4 vCPUs (Intel Xeon).", "VASP, vdW-DF2 single point, 11 runs (80 atoms, spin-polarised): from 5.8 min (2×2×2 k-mesh, light settings) to 23 min (3×3×3 k-mesh) on 32 vCPUs, summing to 1.9 h.", "The learned potential PET-OMat, finite-difference Hessian to precondition DFT's relaxation (80 atoms): 13 s on 4 vCPUs (AMD EPYC).", "VASP, vdW-DF2 relaxation (80 atoms, 2×2×2 k-mesh, spin-polarised, 4 steps): 32 min on 32 vCPUs (Intel Xeon).", "VASP, vdW-DF2 single point with band energies (80 atoms, 3×3×3 k-mesh, bands at 40 k-points, spin-polarised): 93 min on 32 vCPUs (Intel Xeon).", "Together these used 129 vCPU-hours."]}}